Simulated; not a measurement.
{"material": "amorphous SiO₂/largely crystalline HfO₂ with an oxide layer of 75% Li and 25% Ta", "family": "dipole layers between amorphous silica and largely crystalline hafnia", "design": {"dopant": "Ta", "codopant": "Li", "share": 75}, "added_cations_1e14_per_cm2": {"Li": 5.44, "Ta": 1.81}, "method": "Learned potentials made this structure. NEP89 quenched the two films, and PET-MAD relaxed them, and then, with every mass set to 25 u, melted the middle of the stack at 5000 K, held it at 3200 K for 4.5 ps, cooled it to 1400 K in 9 ps and then to 100 K, and relaxed it. r²SCAN at 500 eV (PAW, Γ point, dipole correction) then relaxed it for up to 12 steps, towards 0.12 eV/Å. Atoms tagged 0 stayed where the potentials put them, and those tagged 2 moved as one body. The undoped stacks' and crystalline oxides' values were calculated beforehand in the DFT code, with the same PAW files. A threshold shift is the vacuum step of a blank, which is the same stack with a layer of HfO₂, less this stack's.", "check_against_measurements": "This method missed its check: for six elements, differences between mean shifts were 0.32 V off, where 0.25 was allowed and predicting no change gives 0.44. That supports a large change's direction, and not its size. The other quantities are unchecked. No measured shift was compared for Li.", "limits": "There is no silicon channel, gate metal or fixed charge, and the layer was put at the interface by hand. The potentials have no explicit long-range electrostatics. PET-MAD's energies favour large dipoles more than r²SCAN's do, so it probably exaggerates differences between layers. The slab's free faces can set its gap. The melt's height is fixed by an assumed volume for each oxide, which the added thickness mostly repeats.", "note": "This is one small glass. Its step scatters from glass to glass by 0.6 to 1.2 V, depending on the layer, so only the mean of many is a prediction. A state's shares are as the DFT code divides it among the atoms, and another division would give other shares.", "zero_of_the_shifts": "The blank only adds HfO₂ to HfO₂, which should shift nothing, yet its vacuum step lies 0.26 ± 0.05 V from that of the stack with no layer, for an unknown cause. So the zero of these shifts is unsure by about that much, and those from the blank were mostly more negative than the measured ones.", "threshold_shift_of_all_cells_V": {"mean": -0.899, "standard_error": 0.077, "cells": 127, "mean_from_the_stack_with_no_layer": -0.644}, "r2SCAN": {"vacuum_step_hafnia_less_silica_eV": 0.962, "slab_gap_eV": 3.051, "highest_filled_state_shares": {"Si": 0.0, "O": 0.94, "Hf": 0.06, "Ta": 0.0, "Li": 0.0}, "lowest_empty_state_shares": {"Si": 0.29, "O": 0.66, "Hf": 0.0, "Ta": 0.0, "Li": 0.05}, "threshold_shift_V": -2.795, "largest_force_left_eV_per_angstrom": 0.082, "dopants": {"Li": {"effective_coordination_number": 3.01, "oxygen_bond_angstrom": 1.975, "share_of_its_oxygens_on_Si": 0.53, "share_of_its_oxygens_on_Hf": 0.59}, "Ta": {"effective_coordination_number": 4.4, "oxygen_bond_angstrom": 1.912, "share_of_its_oxygens_on_Si": 0.3, "share_of_its_oxygens_on_Hf": 0.8}}, "Si_O_Si_bridges": 43, "oxygens_on_one_Si": 11, "O_O_bonds": 0}, "structure_from_the_learned_potentials": {"cell_angstrom": [10.5, 10.5, 28.0], "elements": "Si O O O O Si O Si O O O O O O O O Si O O O O Si Si O Si Si Si Si O O O O O O O O O Si O O O Si Si O O O Si O Si Si Si Si O O Si O O O O O O O Si Si O O Si Si O Si O O Hf O O O Hf O O Hf O Hf Hf Hf O O O Hf Hf Hf O O O O O O O O O O O Hf O Hf Hf O O O Hf Hf O Hf O Hf O O O O O Hf Hf O O O O O Hf O O O O Hf Hf O Hf O O O O O O O Hf Hf Ta O O Ta Li O Li Li O Li O Li O Li O O", "tags": "1111100110011010000000000111011101111111110010011001101101101011000000012121111111212112121212121221222211211111112122222122211122122111222212221111111111111111", "positions_angstrom": [[2.611, 9.774, 10.94], [9.575, 2.691, 14.023], [6.245, 8.047, 14.008], [1.239, 6.478, 11.906], [3.994, 0.015, 10.357], [8.188, 0.898, 6.802], [1.486, 5.811, 5.154], [1.499, 9.875, 13.902], [5.366, 5.332, 13.594], [5.612, 6.841, 7.15], [10.018, 4.666, 8.413], [8.294, 3.593, 9.816], [6.631, 3.148, 14.538], [2.063, 1.444, 7.773], [8.745, 9.263, 10.429], [3.98, 1.221, 5.825], [5.26, 0.381, 6.396], [0.76, 6.857, 7.469], [5.217, 0.581, 7.996], [10.128, 4.132, 5.906], [8.543, 2.496, 7.129], [6.962, 6.324, 7.948], [1.515, 7.2, 6.063], [6.756, 0.891, 5.99], [4.861, 9.972, 9.104], [2.402, 6.647, 10.857], [9.278, 2.385, 10.299], [6.793, 9.608, 13.926], [9.312, 0.175, 5.828], [3.776, 6.046, 11.535], [6.655, 3.913, 11.832], [2.664, 8.215, 10.549], [3.102, 7.544, 6.276], [9.963, 0.449, 12.238], [0.585, 8.544, 13.879], [2.384, 10.022, 12.502], [6.262, 9.456, 9.717], [0.116, 1.872, 13.053], [1.497, 0.003, 10.039], [10.271, 1.688, 9.161], [6.577, 5.492, 9.341], [2.974, 3.122, 13.789], [1.259, 4.335, 5.867], [4.125, 8.691, 8.411], [1.853, 5.766, 9.589], [7.865, 5.227, 7.083], [2.407, 1.551, 6.143], [4.438, 2.956, 12.983], [5.853, 3.795, 13.278], [0.943, 5.465, 8.29], [9.067, 4.085, 7.162], [7.758, 9.166, 9.129], [1.689, 2.557, 12.958], [0.387, 9.993, 7.692], [8.609, 10.464, 11.547], [7.333, 10.17, 12.508], [1.448, 0.438, 5.447], [8.102, 1.29, 10.72], [5.668, 2.95, 9.686], [7.754, 7.709, 8.381], [10.196, 2.836, 11.548], [8.077, 10.421, 8.148], [6.731, 4.038, 10.148], [3.923, 5.877, 13.164], [0.643, 8.482, 5.51], [5.111, 9.277, 6.071], [0.287, 9.986, 6.069], [4.492, 8.036, 6.954], [2.027, 2.975, 5.409], [0.948, 0.635, 8.694], [1.867, 4.512, 7.37], [2.88, 1.152, 17.398], [8.403, 9.709, 21.308], [0.487, 0.205, 17.258], [4.522, 9.702, 22.794], [3.22, 9.63, 19.133], [9.723, 1.054, 18.545], [10.254, 5.402, 13.481], [5.828, 1.422, 17.218], [4.668, 4.694, 18.74], [5.913, 9.69, 18.972], [1.952, 6.34, 17.517], [0.568, 0.947, 22.405], [9.797, 4.388, 15.097], [7.288, 0.96, 21.025], [8.543, 6.152, 19.216], [0.821, 6.011, 15.807], [5.82, 0.955, 22.419], [4.849, 8.043, 18.611], [3.16, 6.193, 21.314], [1.02, 8.185, 17.945], [1.714, 9.695, 22.832], [5.757, 6.36, 18.907], [4.523, 6.196, 22.796], [3.242, 6.296, 19.167], [1.715, 6.192, 22.833], [0.634, 2.832, 18.405], [6.968, 6.208, 22.846], [1.718, 2.694, 22.832], [3.033, 4.542, 17.3], [4.573, 4.452, 20.831], [0.571, 7.946, 22.41], [4.569, 0.95, 20.833], [0.57, 4.445, 22.408], [1.17, 6.671, 13.942], [2.768, 4.807, 13.704], [4.526, 2.704, 22.788], [8.728, 7.896, 17.012], [4.588, 0.769, 18.639], [9.712, 7.787, 18.733], [0.663, 0.708, 14.253], [2.234, 9.681, 17.259], [0.867, 3.367, 15.856], [9.521, 4.415, 18.717], [9.816, 0.959, 20.821], [3.759, 2.733, 19.139], [9.82, 7.954, 20.826], [4.573, 7.945, 20.836], [9.773, 9.709, 22.779], [5.819, 4.455, 22.421], [8.406, 6.208, 21.314], [4.385, 9.82, 16.89], [7.291, 7.957, 21.028], [6.968, 2.706, 22.841], [6.965, 9.706, 22.838], [8.942, 9.71, 19.124], [7.1, 2.788, 16.52], [5.46, 10.335, 14.465], [2.042, 0.945, 21.017], [9.774, 6.203, 22.787], [8.563, 2.691, 19.239], [8.404, 2.709, 21.31], [3.159, 9.696, 21.315], [3.328, 7.68, 16.857], [4.491, 8.601, 15.292], [0.421, 5.854, 18.646], [9.817, 4.457, 20.825], [2.046, 7.944, 21.024], [7.29, 4.462, 21.03], [2.042, 4.444, 21.019], [8.201, 5.913, 15.076], [9.776, 2.705, 22.781], [5.821, 7.952, 22.423], [3.158, 2.697, 21.31], [7.586, 7.53, 15.624], [5.927, 7.683, 16.544], [3.406, 7.209, 13.956], [2.111, 2.876, 17.115], [6.14, 1.682, 11.075], [2.575, 9.637, 15.114], [0.231, 4.693, 11.88], [4.507, 1.06, 15.698], [6.039, 4.053, 17.511], [9.679, 0.367, 15.665], [8.467, 1.229, 16.992], [7.172, 10.342, 17.667], [8.788, 4.028, 16.859], [4.296, 2.346, 8.792], [3.231, 2.564, 15.274], [8.059, 9.406, 14.944]]}, "structure_after_r2SCAN": {"cell_angstrom": [10.5, 10.5, 28.0], "elements": "Si O O O O Si O Si O O O O O O O O Si O O O O Si Si O Si Si Si Si O O O O O O O O O Si O O O Si Si O O O Si O Si Si Si Si O O Si O O O O O O O Si Si O O Si Si O Si O O Hf O O O Hf O O Hf O Hf Hf Hf O O O Hf Hf Hf O O O O O O O O O O O Hf O Hf Hf O O O Hf Hf O Hf O Hf O O O O O Hf Hf O O O O O Hf O O O O Hf Hf O Hf O O O O O O O Hf Hf Ta O O Ta Li O Li Li O Li O Li O Li O O", "tags": "1111100110011010000000000111011101111111110010011001101101101011000000012121111111212112121212121221222211211111112122222122211122122111222212221111111111111111", "positions_angstrom": [[2.604, 9.757, 10.922], [9.485, 2.661, 13.909], [6.087, 8.033, 13.821], [1.172, 6.463, 11.792], [3.984, 0.013, 10.348], [8.188, 0.898, 6.802], [1.486, 5.811, 5.154], [1.37, 9.836, 13.812], [5.267, 5.29, 13.568], [5.612, 6.841, 7.15], [10.018, 4.666, 8.413], [8.254, 3.584, 9.749], [6.539, 3.087, 14.454], [2.063, 1.444, 7.773], [8.722, 9.25, 10.421], [3.98, 1.221, 5.825], [5.26, 0.381, 6.396], [0.76, 6.857, 7.469], [5.217, 0.581, 7.996], [10.128, 4.132, 5.906], [8.543, 2.496, 7.129], [6.962, 6.324, 7.948], [1.515, 7.2, 6.063], [6.756, 0.891, 5.99], [4.861, 9.972, 9.104], [2.391, 6.638, 10.819], [9.24, 2.375, 10.243], [6.638, 9.593, 13.797], [9.312, 0.175, 5.828], [3.742, 5.999, 11.481], [6.607, 3.9, 11.789], [2.677, 8.205, 10.521], [3.102, 7.544, 6.276], [9.909, 0.455, 12.146], [0.439, 8.523, 13.71], [2.331, 10.01, 12.465], [6.254, 9.44, 9.698], [0.06, 1.852, 12.988], [1.497, -0.006, 10.02], [10.26, 1.687, 9.112], [6.558, 5.49, 9.321], [2.902, 3.075, 13.705], [1.259, 4.335, 5.867], [4.125, 8.691, 8.411], [1.905, 5.761, 9.532], [7.865, 5.227, 7.083], [2.407, 1.551, 6.143], [4.362, 2.938, 12.87], [5.768, 3.767, 13.222], [0.943, 5.465, 8.29], [9.067, 4.085, 7.162], [7.749, 9.162, 9.124], [1.643, 2.477, 12.863], [0.387, 9.993, 7.692], [8.537, 10.476, 11.503], [7.21, 10.227, 12.408], [1.448, 0.438, 5.447], [8.057, 1.288, 10.639], [5.64, 2.938, 9.644], [7.754, 7.709, 8.381], [10.16, 2.84, 11.469], [8.077, 10.421, 8.148], [6.697, 4.027, 10.115], [3.827, 5.823, 13.113], [0.643, 8.482, 5.51], [5.111, 9.277, 6.071], [0.287, 9.986, 6.069], [4.492, 8.036, 6.954], [2.027, 2.975, 5.409], [0.948, 0.635, 8.694], [1.867, 4.512, 7.37], [2.715, 1.063, 17.217], [8.14, 9.65, 21.145], [0.302, 0.137, 17.145], [4.259, 9.643, 22.631], [2.994, 9.572, 18.986], [9.53, 0.994, 18.414], [10.146, 5.37, 13.345], [5.673, 1.346, 17.125], [4.463, 4.642, 18.591], [5.704, 9.617, 18.874], [1.76, 6.292, 17.396], [0.305, 0.889, 22.242], [9.692, 4.354, 14.984], [7.024, 0.901, 20.862], [8.316, 6.098, 19.045], [0.663, 5.968, 15.659], [5.556, 0.896, 22.255], [4.633, 7.977, 18.497], [2.897, 6.134, 21.151], [0.815, 8.119, 17.808], [1.45, 9.636, 22.669], [5.541, 6.3, 18.749], [4.259, 6.138, 22.632], [3.022, 6.251, 19.027], [1.451, 6.134, 22.67], [0.456, 2.764, 18.299], [6.704, 6.15, 22.683], [1.454, 2.635, 22.668], [2.864, 4.515, 17.153], [4.309, 4.394, 20.667], [0.307, 7.887, 22.246], [4.305, 0.891, 20.67], [0.306, 4.387, 22.245], [1.037, 6.645, 13.827], [2.664, 4.752, 13.606], [4.262, 2.646, 22.624], [8.566, 7.829, 16.822], [4.4, 0.688, 18.497], [9.49, 7.728, 18.574], [0.561, 0.675, 14.18], [2.036, 9.608, 17.135], [0.749, 3.334, 15.773], [9.301, 4.369, 18.576], [9.552, 0.901, 20.658], [3.454, 2.684, 18.936], [9.556, 7.895, 20.662], [4.309, 7.886, 20.673], [9.509, 9.65, 22.616], [5.556, 4.396, 22.257], [8.142, 6.15, 21.151], [4.237, 9.743, 16.787], [7.027, 7.898, 20.865], [6.705, 2.648, 22.677], [6.702, 9.648, 22.674], [8.702, 9.651, 18.95], [6.957, 2.714, 16.449], [5.303, 10.308, 14.349], [1.778, 0.886, 20.854], [9.51, 6.144, 22.624], [8.321, 2.632, 19.054], [8.14, 2.651, 21.146], [2.895, 9.637, 21.152], [3.142, 7.621, 16.72], [4.343, 8.548, 15.19], [0.201, 5.788, 18.474], [9.554, 4.398, 20.661], [1.783, 7.885, 20.861], [7.027, 4.403, 20.866], [1.779, 4.386, 20.856], [8.057, 5.866, 14.873], [9.512, 2.646, 22.618], [5.558, 7.894, 22.26], [2.895, 2.638, 21.147], [7.424, 7.467, 15.437], [5.765, 7.589, 16.36], [3.268, 7.16, 13.853], [1.97, 2.812, 17.062], [6.107, 1.721, 11.12], [2.418, 9.553, 15.021], [0.109, 4.714, 11.748], [4.362, 1.011, 15.607], [5.868, 3.96, 17.432], [9.52, 0.309, 15.571], [8.308, 1.155, 16.844], [7.019, 10.251, 17.616], [8.627, 3.988, 16.694], [4.177, 2.367, 8.893], [3.155, 2.538, 15.187], [7.915, 9.359, 14.786]]}, "run_times": ["melt and quench of 2 cells with the learned potential PET-MAD, 64 runs (160 atoms): 2,686 to 5,239 s each on 4 vCPUs (AMD EPYC, Intel Xeon).", "r²SCAN relaxation, 127 runs (160 atoms): 99 to 911 s each on 16 vCPUs (AMD EPYC, Intel Xeon).", "HSE06 single point, 3 runs (160 atoms): 622 to 738 s each on 16 vCPUs (Intel Xeon)."]}